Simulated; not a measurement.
{"material": "Pnma GeSe(001) on Pnma YScO₃(100)", "family": "junctions of semiconductors and insulators", "design": {"substrate": "YScO3", "film": "GeSe", "fit": 1}, "method": "One abrupt interface between two stoichiometric slabs in vacuum, at 0 K, with the film strained to the substrate. Indices are on the axes of each space group's standard setting. Each crystal was relaxed beforehand in r²SCAN+rVV10 in VASP. The learned potential PET-MAD ranked its faces and endings, and with D3 chose the arrangement, and but for magnetic metals and some other magnets set the film's thinning and inner displacements and each slab's far face, which DFT holds as they are. r²SCAN+rVV10 in our DFT code (PAW, 480 eV, dipole correction) relaxed up to 6 Å on each side of the interface, and the same atoms of each slab alone, for up to three pairs of endings. The values are those of the pair with the highest work of separation less the cost of its two cuts, which is the potential's less what the bare slabs gain in DFT. Band edges are those of the unstrained bulk crystals in HSE06, plus any spin–orbit shift from r²SCAN in VASP, lined up by the atoms' potentials in each slab's middle, and followed to the interface along any field there.", "check_against_measurements": {"summary": "The valence offsets were compared with published measurements on 103 pairs, whatever face was measured, and the conduction offsets on 40, many of them derived from measured gaps. They were 0.91 and 0.93 eV off (root mean square). Half of the valence offsets were within 0.38 eV, but 19 missed by over 1 eV, and the worst by 3.9 eV. Sorted afterwards, those with a face that is said to be made neutral by a partly filled plane, or with a warning of a field, did no better than predicting no change, and those with a gap of over 6 eV were about 1.2 eV off. The work and the dipole are unchecked. About a fifth of the library was added after this comparison: most of its magnets, ordered alloys and semimetals, every crystal of over 24 atoms, and those with Pr, Nd or a noble gas.", "properties": {"valence offset": {"bar": "missed, with a mean error in a change of 0.92 eV, against a bar of 0.35 and 1.76 for predicting no change", "least_change_taken_as_resolved": "0.95 eV"}, "conduction offset": {"bar": "missed, with a mean error in a change of 0.70 eV, against a bar of 0.35 and 1.42 for predicting no change", "least_change_taken_as_resolved": "0.95 eV"}}}, "warnings": ["Nothing tests how far the two crystals would react in time, or whether this interface could be grown. Other faces, endings or oxygen contents can give very different values."], "caution": "Some of these results are doubtful; see the notes after them.", "substrate": {"formula": "YScO3", "space_group": "Pnma", "lattice_lengths_A": [5.715, 7.888, 5.417], "face": "(100)", "cells_in_the_ending": 1, "outer_planes_before_relaxing": "O₂, YO at 0.8 Å, Sc₂ at 1.1 Å, YO at 1.4 Å", "on_the_relaxed_bare_face": "each element's outermost atom lies at a depth of 0.0 Å for O, 0.7 Å for Y and 0.9 Å for Sc", "hse06_gap_eV": 6.3, "r2scan_rvv10_gap_without_spin_orbit_coupling_eV": 5.03, "spin_orbit_coupling_included": true, "bare_ionisation_energy_eV": 7.09, "bare_electron_affinity_eV": 0.79}, "film": {"formula": "GeSe", "space_group": "Pnma", "lattice_lengths_A": [10.904, 3.785, 4.571], "face": "(001)", "cells_in_the_ending": 1, "outer_planes_before_relaxing": "Ge, Se₂ at 1.8 Å, Ge at 2.3 Å", "on_the_relaxed_bare_face": "each element's outermost atom lies at a depth of 0.0 Å for Ge and 1.2 Å for Se", "note": "The lattice lengths are the unstrained crystal's, and the bare levels the strained film's.", "hse06_gap_eV": 1.33, "r2scan_rvv10_gap_without_spin_orbit_coupling_eV": 1.04, "spin_orbit_coupling_included": true, "bare_ionisation_energy_eV": 4.83, "bare_electron_affinity_eV": 3.5}, "fit": "2 cells of GeSe(001) on 2 of YScO₃(100), with [010] along [010], in 85.5 Å² and 220 atoms; the film is strained by +4.2% and −0.7% in the plane and −3.5% along its normal", "values": {"valence_offset_eV": 3.15, "conduction_offset_eV": -1.82, "work_of_separation_J_per_m2": 0.54, "shortest_distance_across_A": 1.93, "interface_dipole_eV": 0.89, "alignment": "straddling (type I), with the lower conduction edge in GeSe and the higher valence edge in GeSe"}, "standard_errors": {}, "definitions": {"valence_offset_eV": "The film's valence edge less the substrate's.", "conduction_offset_eV": "The film's conduction edge less the substrate's.", "work_of_separation_J_per_m2": "The energy to part the interface into two relaxed slabs, with the film still strained.", "shortest_distance_across_A": "The shortest distance between an atom of the substrate and one of the film.", "interface_dipole_eV": "How far joining raises the film's levels against the substrate's, from where a common vacuum level puts them."}, "search": ["the learned potential PET-MAD, with D3's dispersion, relaxed 32 placings, and has a work of separation of 0.57 J/m² for this one", "YScO₃ ends, before relaxing and in one cell of its face, in O₂, YO at 0.8 Å, Sc₂ at 1.1 Å, YO at 1.4 Å", "GeSe ends, before relaxing and in one cell of its face, in Ge, Se₂ at 1.8 Å, Ge at 2.3 Å"], "other_endings": [], "bonding": "shortest distance across 1.93 Å (Ge–O, the film's atom first); contacts within 1.17 times their covalent radii and 0.7 Å of both atoms' shortest: Ge–O 2.3 per nm² at 1.93–2.00 Å, Ge–Sc 1.2 per nm² at 2.83 Å, Se–Y 2.3 per nm² at 3.01–3.05 Å, Se–Sc 1.2 per nm² at 3.07 Å", "structure": {"cell_A": [[0.0, 7.888, 0.0], [-10.834, 0.0, 0.0], [0.0, 0.0, 56.0]], "symbols": "O O Y O Sc Sc O Y O O O O Y O Sc Sc O Y O O O O Y O Sc Sc O Y O O O O Y O Sc Sc O Y O O O O Y O Sc Sc O Y O O O O Y O Sc Sc O Y O O O O Y O Sc Sc O Y O O O O Y O Sc Sc O Y O O O O Y O Sc Sc O Y O O O O Y O Sc Sc O Y O O O O Y O Sc Sc O Y O O O O Y O Sc Sc O Y O O O O Y O Sc Sc O Y O O O O Y O Sc Sc O Y O O Ge Se Se Ge Ge Se Se Ge Ge Se Se Ge Ge Se Se Ge Ge Se Se Ge Ge Se Se Ge Ge Se Se Ge Ge Se Se Ge Ge Se Se Ge Ge Se Se Ge Ge Se Se Ge Ge Se Se Ge Ge Se Se Ge Ge Se Se Ge Ge Se Se Ge Ge Se Se Ge Ge Se Se Ge Ge Se Se Ge Ge Se Se Ge Ge Se Se Ge", "substrate_atoms": 140, "positions_from_the_learned_potential_A": [[-1.98, 3.81, 6.66], [-1.98, 0.14, 6.66], [-2.62, 5.92, 7.33], [-4.84, 1.97, 7.11], [-5.59, 0.12, 7.52], [-5.59, 3.83, 7.52], [-0.51, 5.92, 7.67], [-2.76, 1.98, 7.67], [-3.84, 4.49, 8.62], [-3.84, 7.35, 8.62], [-1.02, 3.44, 9.26], [-1.02, 0.51, 9.26], [-5.27, 5.92, 9.93], [-3.43, 1.97, 9.94], [-2.74, 0.02, 10.3], [-2.74, 3.92, 10.3], [-2.03, 5.92, 10.55], [-0.11, 1.97, 10.69], [-4.37, 4.48, 11.45], [-4.37, 7.35, 11.45], [-1.68, 3.41, 12.06], [-1.68, 0.53, 12.06], [-2.81, 5.92, 12.79], [-4.71, 1.97, 12.83], [-5.42, 0.0, 13.16], [-5.42, 3.94, 13.16], [-0.7, 5.92, 13.48], [-2.61, 1.97, 13.52], [-3.73, 4.48, 14.26], [-3.73, 7.36, 14.26], [-1.03, 3.41, 14.91], [-1.03, 0.53, 14.91], [-5.31, 5.92, 15.65], [-3.41, 1.97, 15.69], [-2.71, 0.0, 16.02], [-2.71, 3.94, 16.02], [-2.01, 5.92, 16.34], [-0.1, 1.97, 16.38], [-4.39, 4.48, 17.12], [-4.39, 7.36, 17.12], [-1.68, 3.41, 17.77], [-1.68, 0.53, 17.77], [-2.81, 5.92, 18.51], [-4.71, 1.97, 18.55], [-5.42, 0.0, 18.87], [-5.42, 3.94, 18.87], [-0.7, 5.92, 19.2], [-2.61, 1.97, 19.24], [-3.73, 4.48, 19.97], [-3.73, 7.36, 19.97], [-1.06, 3.38, 20.6], [-1.01, 0.54, 20.65], [-5.34, 5.91, 21.35], [-3.39, 1.97, 21.42], [-2.69, 0.0, 21.72], [-2.72, 3.94, 21.67], [-1.99, 5.92, 21.96], [-0.1, 2.02, 22.1], [-4.42, 4.44, 22.78], [-4.36, 7.32, 22.79], [-1.7, 3.54, 23.51], [-1.74, 0.51, 23.6], [-2.63, 5.82, 24.12], [-4.68, 1.93, 24.21], [-5.28, 7.74, 24.51], [-5.43, 3.99, 24.5], [-0.59, 5.94, 24.87], [-2.69, 2.13, 24.83], [-3.58, 4.24, 25.47], [-3.67, 7.0, 25.64], [-7.4, 3.81, 6.66], [-7.4, 0.14, 6.66], [-8.04, 5.92, 7.33], [-10.26, 1.97, 7.11], [-0.17, 0.12, 7.52], [-0.17, 3.83, 7.52], [-5.92, 5.92, 7.67], [-8.18, 1.98, 7.67], [-9.26, 4.49, 8.62], [-9.26, 7.35, 8.62], [-6.43, 3.44, 9.26], [-6.43, 0.51, 9.26], [-10.69, 5.92, 9.93], [-8.84, 1.97, 9.94], [-8.16, 0.02, 10.3], [-8.16, 3.92, 10.3], [-7.45, 5.92, 10.55], [-5.53, 1.97, 10.69], [-9.79, 4.48, 11.45], [-9.79, 7.35, 11.45], [-7.1, 3.41, 12.06], [-7.1, 0.53, 12.06], [-8.23, 5.92, 12.79], [-10.13, 1.97, 12.83], [0.0, 0.0, 13.16], [0.0, 3.94, 13.16], [-6.12, 5.92, 13.48], [-8.02, 1.97, 13.52], [-9.15, 4.48, 14.26], [-9.15, 7.36, 14.26], [-6.44, 3.41, 14.91], [-6.44, 0.53, 14.91], [-10.73, 5.92, 15.65], [-8.83, 1.97, 15.69], [-8.13, 0.0, 16.02], [-8.13, 3.94, 16.02], [-7.42, 5.92, 16.34], [-5.52, 1.97, 16.38], [-9.81, 4.48, 17.12], [-9.81, 7.36, 17.12], [-7.1, 3.41, 17.77], [-7.1, 0.53, 17.77], [-8.23, 5.92, 18.51], [-10.13, 1.97, 18.55], [0.0, 0.0, 18.87], [0.0, 3.94, 18.87], [-6.12, 5.92, 19.2], [-8.02, 1.97, 19.24], [-9.15, 4.48, 19.97], [-9.15, 7.36, 19.97], [-6.46, 3.41, 20.61], [-6.46, 0.5, 20.63], [-10.71, 5.94, 21.32], [-8.81, 1.96, 21.45], [-8.11, 7.88, 21.75], [-8.11, 3.95, 21.75], [-7.47, 5.9, 22.12], [-5.54, 1.96, 22.08], [-9.93, 4.34, 22.68], [-9.86, 7.43, 22.82], [-7.0, 3.27, 23.41], [-7.03, 0.49, 23.52], [-8.14, 6.08, 24.38], [-10.4, 2.02, 24.42], [-10.75, 7.82, 24.58], [-10.66, 4.11, 24.52], [-6.08, 5.88, 24.86], [-8.21, 2.0, 24.9], [-8.89, 4.23, 25.3], [-8.96, 7.81, 25.48], [-10.33, 1.52, 49.34], [-0.5, 7.44, 48.01], [-8.12, 1.52, 48.09], [-3.05, 7.43, 47.57], [-8.47, 7.44, 46.43], [-2.79, 1.51, 45.93], [-6.01, 7.43, 45.85], [-0.27, 1.51, 45.31], [-5.78, 1.52, 44.18], [-0.58, 7.43, 43.66], [-8.25, 1.52, 43.58], [-3.07, 7.44, 43.13], [-8.48, 7.44, 41.9], [-2.83, 1.52, 41.45], [-6.0, 7.42, 41.37], [-0.35, 1.5, 40.92], [-5.76, 1.5, 39.7], [-0.58, 7.43, 39.24], [-8.25, 1.52, 39.17], [-3.07, 7.44, 38.72], [-8.48, 7.44, 37.49], [-2.83, 1.52, 37.04], [-6.0, 7.42, 36.96], [-0.35, 1.5, 36.51], [-5.76, 1.5, 35.28], [-0.58, 7.43, 34.83], [-8.25, 1.52, 34.76], [-3.07, 7.44, 34.3], [-8.48, 7.44, 33.08], [-2.83, 1.52, 32.62], [-5.99, 7.4, 32.49], [-0.36, 1.52, 32.16], [-5.74, 1.41, 30.78], [-0.42, 7.5, 30.44], [-8.26, 1.57, 30.34], [-2.76, 7.37, 29.63], [-8.41, 7.44, 28.69], [-2.8, 1.6, 27.83], [-5.88, 7.42, 28.72], [-5.25, 1.1, 27.03], [-10.33, 5.47, 49.34], [-0.5, 3.49, 48.01], [-8.12, 5.47, 48.09], [-3.05, 3.49, 47.57], [-8.47, 3.49, 46.43], [-2.79, 5.46, 45.93], [-6.01, 3.49, 45.85], [-0.27, 5.45, 45.31], [-5.78, 5.46, 44.18], [-0.58, 3.49, 43.66], [-8.25, 5.46, 43.58], [-3.07, 3.5, 43.13], [-8.48, 3.5, 41.9], [-2.83, 5.47, 41.45], [-6.0, 3.48, 41.37], [-0.35, 5.45, 40.92], [-5.76, 5.44, 39.7], [-0.58, 3.49, 39.24], [-8.25, 5.46, 39.17], [-3.07, 3.5, 38.72], [-8.48, 3.5, 37.49], [-2.83, 5.47, 37.04], [-6.0, 3.48, 36.96], [-0.35, 5.45, 36.51], [-5.76, 5.44, 35.28], [-0.58, 3.49, 34.83], [-8.25, 5.46, 34.76], [-3.07, 3.5, 34.3], [-8.48, 3.5, 33.08], [-2.83, 5.47, 32.62], [-6.02, 3.48, 32.68], [-0.35, 5.43, 32.07], [-5.72, 5.32, 30.96], [-0.6, 3.4, 30.42], [-8.22, 5.36, 30.26], [-2.96, 3.6, 29.56], [-8.78, 3.42, 28.68], [-1.99, 5.48, 28.11], [-6.58, 3.12, 27.18], [-4.2, 5.57, 26.81]], "relaxed_positions_A": [[-1.98, 3.81, 6.66], [-1.98, 0.14, 6.66], [-2.62, 5.92, 7.33], [-4.84, 1.97, 7.11], [-5.59, 0.12, 7.52], [-5.59, 3.83, 7.52], [-0.51, 5.92, 7.67], [-2.76, 1.98, 7.67], [-3.84, 4.49, 8.62], [-3.84, 7.35, 8.62], [-1.02, 3.44, 9.26], [-1.02, 0.51, 9.26], [-5.27, 5.92, 9.93], [-3.43, 1.97, 9.94], [-2.74, 0.02, 10.3], [-2.74, 3.92, 10.3], [-2.03, 5.92, 10.55], [-0.11, 1.97, 10.69], [-4.37, 4.48, 11.45], [-4.37, 7.35, 11.45], [-1.68, 3.41, 12.06], [-1.68, 0.53, 12.06], [-2.81, 5.92, 12.79], [-4.71, 1.97, 12.83], [-5.42, 0.0, 13.16], [-5.42, 3.94, 13.16], [-0.7, 5.92, 13.48], [-2.61, 1.97, 13.52], [-3.73, 4.48, 14.26], [-3.73, 7.36, 14.26], [-1.03, 3.41, 14.91], [-1.03, 0.53, 14.91], [-5.31, 5.92, 15.65], [-3.41, 1.97, 15.69], [-2.71, 0.0, 16.02], [-2.71, 3.94, 16.02], [-2.01, 5.92, 16.34], [-0.1, 1.97, 16.38], [-4.39, 4.48, 17.12], [-4.39, 7.36, 17.12], [-1.68, 3.41, 17.77], [-1.68, 0.53, 17.77], [-2.81, 5.92, 18.51], [-4.71, 1.97, 18.55], [-5.42, 0.0, 18.87], [-5.42, 3.94, 18.87], [-0.7, 5.92, 19.2], [-2.61, 1.97, 19.24], [-3.73, 4.48, 19.97], [-3.73, 7.36, 19.97], [-1.05, 3.38, 20.59], [-1.01, 0.54, 20.64], [-5.34, 5.91, 21.36], [-3.38, 1.97, 21.42], [-2.68, 0.01, 21.73], [-2.71, 3.94, 21.68], [-1.99, 5.92, 21.96], [-0.1, 2.02, 22.12], [-4.41, 4.44, 22.78], [-4.36, 7.33, 22.79], [-1.69, 3.53, 23.5], [-1.73, 0.52, 23.58], [-2.62, 5.81, 24.12], [-4.68, 1.93, 24.22], [-5.28, 7.73, 24.53], [-5.41, 3.99, 24.51], [-0.58, 5.94, 24.84], [-2.69, 2.13, 24.85], [-3.56, 4.23, 25.47], [-3.67, 7.0, 25.63], [-7.4, 3.81, 6.66], [-7.4, 0.14, 6.66], [-8.04, 5.92, 7.33], [-10.26, 1.97, 7.11], [-0.17, 0.12, 7.52], [-0.17, 3.83, 7.52], [-5.92, 5.92, 7.67], [-8.18, 1.98, 7.67], [-9.26, 4.49, 8.62], [-9.26, 7.35, 8.62], [-6.43, 3.44, 9.26], [-6.43, 0.51, 9.26], [-10.69, 5.92, 9.93], [-8.84, 1.97, 9.94], [-8.16, 0.02, 10.3], [-8.16, 3.92, 10.3], [-7.45, 5.92, 10.55], [-5.53, 1.97, 10.69], [-9.79, 4.48, 11.45], [-9.79, 7.35, 11.45], [-7.1, 3.41, 12.06], [-7.1, 0.53, 12.06], [-8.23, 5.92, 12.79], [-10.13, 1.97, 12.83], [0.0, 0.0, 13.16], [0.0, 3.94, 13.16], [-6.12, 5.92, 13.48], [-8.02, 1.97, 13.52], [-9.15, 4.48, 14.26], [-9.15, 7.36, 14.26], [-6.44, 3.41, 14.91], [-6.44, 0.53, 14.91], [-10.73, 5.92, 15.65], [-8.83, 1.97, 15.69], [-8.13, 0.0, 16.02], [-8.13, 3.94, 16.02], [-7.42, 5.92, 16.34], [-5.52, 1.97, 16.38], [-9.81, 4.48, 17.12], [-9.81, 7.36, 17.12], [-7.1, 3.41, 17.77], [-7.1, 0.53, 17.77], [-8.23, 5.92, 18.51], [-10.13, 1.97, 18.55], [0.0, 0.0, 18.87], [0.0, 3.94, 18.87], [-6.12, 5.92, 19.2], [-8.02, 1.97, 19.24], [-9.15, 4.48, 19.97], [-9.15, 7.36, 19.97], [-6.46, 3.4, 20.6], [-6.45, 0.5, 20.63], [-10.7, 5.93, 21.32], [-8.82, 1.95, 21.46], [-8.11, 7.88, 21.76], [-8.1, 3.94, 21.76], [-7.47, 5.9, 22.1], [-5.53, 1.94, 22.1], [-9.92, 4.33, 22.68], [-9.85, 7.42, 22.81], [-6.99, 3.27, 23.41], [-7.02, 0.49, 23.51], [-8.15, 6.07, 24.38], [-10.4, 2.02, 24.42], [-10.74, 7.82, 24.58], [-10.66, 4.1, 24.52], [-6.08, 5.87, 24.83], [-8.21, 1.99, 24.9], [-8.88, 4.21, 25.28], [-8.95, 7.81, 25.46], [-10.35, 1.57, 49.34], [-0.52, 7.48, 48.01], [-8.15, 1.57, 48.08], [-3.07, 7.48, 47.56], [-8.49, 7.48, 46.43], [-2.81, 1.56, 45.93], [-6.03, 7.48, 45.84], [-0.3, 1.55, 45.31], [-5.8, 1.56, 44.17], [-0.6, 7.47, 43.65], [-8.27, 1.56, 43.58], [-3.09, 7.49, 43.13], [-8.5, 7.48, 41.9], [-2.86, 1.57, 41.44], [-6.02, 7.47, 41.37], [-0.37, 1.55, 40.92], [-5.79, 1.54, 39.69], [-0.6, 7.47, 39.24], [-8.27, 1.56, 39.17], [-3.09, 7.49, 38.71], [-8.5, 7.48, 37.49], [-2.86, 1.57, 37.03], [-6.02, 7.47, 36.96], [-0.37, 1.55, 36.51], [-5.79, 1.54, 35.28], [-0.6, 7.47, 34.83], [-8.27, 1.56, 34.75], [-3.09, 7.49, 34.3], [-8.5, 7.48, 33.07], [-2.86, 1.57, 32.62], [-6.01, 7.46, 32.48], [-0.37, 1.56, 32.2], [-5.76, 1.48, 30.77], [-0.47, 7.56, 30.45], [-8.3, 1.63, 30.42], [-2.8, 7.36, 29.65], [-8.46, 7.5, 28.73], [-2.84, 1.62, 27.85], [-5.94, 7.44, 28.75], [-5.32, 1.11, 27.06], [-10.35, 5.51, 49.34], [-0.52, 3.54, 48.01], [-8.15, 5.51, 48.08], [-3.07, 3.53, 47.56], [-8.49, 3.54, 46.43], [-2.81, 5.5, 45.93], [-6.03, 3.53, 45.84], [-0.3, 5.5, 45.31], [-5.8, 5.5, 44.17], [-0.6, 3.53, 43.65], [-8.27, 5.51, 43.58], [-3.09, 3.54, 43.13], [-8.5, 3.54, 41.9], [-2.86, 5.51, 41.44], [-6.02, 3.53, 41.37], [-0.37, 5.49, 40.92], [-5.79, 5.49, 39.69], [-0.6, 3.53, 39.24], [-8.27, 5.51, 39.17], [-3.09, 3.54, 38.71], [-8.5, 3.54, 37.49], [-2.86, 5.51, 37.03], [-6.02, 3.53, 36.96], [-0.37, 5.49, 36.51], [-5.79, 5.49, 35.28], [-0.6, 3.53, 34.83], [-8.27, 5.51, 34.75], [-3.09, 3.54, 34.3], [-8.5, 3.54, 33.07], [-2.86, 5.51, 32.62], [-6.04, 3.52, 32.64], [-0.36, 5.51, 32.1], [-5.73, 5.38, 30.94], [-0.59, 3.47, 30.47], [-8.26, 5.42, 30.32], [-2.94, 3.67, 29.57], [-8.86, 3.48, 28.76], [-1.92, 5.52, 28.12], [-6.62, 3.12, 27.19], [-4.16, 5.57, 26.84]], "largest_force_eV_per_A": 0.037}, "notes_on_the_results": {"warnings": ["The joined cell has rearranged, moving an atom of Ge in GeSe by 1.7 Å, and another search could end elsewhere.", "The calculated cell of GeSe differs in shape from its measured one by over 5%, so the fit and the strains may not be the real crystal's."]}, "run_times": ["structure search with the learned potential PET-MAD and D3 (220 atoms): 588 s on 16 vCPUs (AMD EPYC).", "r²SCAN+rVV10 potentials and edges of a bulk crystal in our DFT code, 2 runs (8 to 20 atoms): 7 to 13 s each on 16 vCPUs (AMD EPYC).", "HSE06 band edges of a bulk crystal in our DFT code (20 atoms): 14 s on 60 vCPUs (AMD EPYC).", "HSE06 band edges of a bulk crystal in our DFT code (8 atoms): 10 s on 16 vCPUs (AMD EPYC).", "r²SCAN+rVV10 relaxation of a slab in our DFT code, 3 runs (80 to 220 atoms): 63 to 1,967 s each on 16 vCPUs (AMD EPYC, Intel Xeon).", "r²SCAN+rVV10 single point of a slab in our DFT code, 3 runs (80 to 220 atoms): 48 to 484 s each on 16 vCPUs (AMD EPYC, Intel Xeon)."]}